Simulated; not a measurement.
{"subject": "Segregation of Ru in place of Al to the coincidence interface of NiAl(110) with Ru(0001)", "series": ["Guests in place of Al at the coincidence interface of NiAl(110) with Ru(0001), in which the guest changes", "Ru in place of Al at the interfaces of NiAl (CsCl type), in which the other material or the faces that meet changes"], "method": "Plane-wave PAW r²SCAN, at a cutoff of 480 eV, with no spin–orbit coupling, zero-point energy or entropy. The periodic cell has 172 sites and one guest for every 0.93 nm² of the interface, 8.1 Å from its images. Its size is fixed, and its second interface, whose atoms are held, is 14.3 Å away across the NiAl. The learned potential PET-MAD proposed forms at the interface from 61 starts. r²SCAN relaxed 10 of those forms, mostly the likeliest to be lowest. The perfect crystal, in a cell of 128 sites, was searched likewise. Throughout, the perfect crystal included, the guest replaces one Al atom. It may prefer another sort of site, which isn't compared here. A guest beside a vacancy wasn't tried, and a large one may lie lower there. Nor was it tried on the sites of the Ru or inside that, where it may lie lower. Relaxations ran to 0.015 eV/Å, looser than the program's default, on 4 k-points with a Gaussian smearing of 0.25 eV. Each energy is a single point on 25 k-points, at a smearing of 0.15 eV, with a search for lower electronic states, extrapolated to no smearing. In those the program solves a few k-points and interpolates to the rest, which isn't its default, and the search's trials take a coarser mesh. The other cells' meshes are about as dense. The other methods are such single points on r²SCAN's lowest structures, scaled to their own volume of NiAl: PBEsol (360 eV, lengths × 0.9993) and RPBE (360 eV, lengths × 1.0186). Neighbours are an element's atoms up to 1.25 times as far as its nearest. A segregation energy is a form's energy less that of the guest's lowest form in the perfect crystal, so a negative one means that the interface binds it. Whether the guest would dissolve or precipitate isn't tested.", "known_errors": "In our tests on 6 cases at interfaces, twice the area moved the lowest segregation energy by 0.04 eV on average (8% of the mean size, and at most 0.11 eV), and the change in the work of separation by 0.07 eV on average (8% of the mean size, and at most 0.18 eV). Harder searches on other potentials found a form over 0.05 eV lower, in the bulk or at the interface, in none of 20 random cases, and on the faces in 4 of 20. None of those tests had a compound wire or SiO2. ", "lab_check": "Too few measurements could be compared to pass or fail our segregation energies at interfaces. Against the only one, a loosely measured enthalpy at Al's interface with Al₂O₃, r²SCAN bound the guest too weakly, by 57% of the measured size.", "clean_interface": {"method": "r²SCAN", "surface_cells_of_wire_and_partner": [8, 15], "angle_between_their_shortest_lattice_vectors_deg": 30.0, "wire_strain_percent": 0, "partner_principal_strains_percent": [-0.2, -2.2], "wire_thickness_A": 14.3, "partner_thickness_A": 8.7, "wire_atoms_in_a_full_layer": 16, "wire_atoms_added_at_the_interface": 0, "wires_outer_layers": [{"atoms": 16, "spacing_from_the_partners_first_layer_A": 2.24}], "pairs_across_the_interface": {"Al-Ru": {"shortest_A": 2.43, "within_3.2_A": {"pairs_per_nm2": 25.9, "mean_A": 2.75}}, "Ni-Ru": {"shortest_A": 2.44, "within_3.24_A": {"pairs_per_nm2": 24.8, "mean_A": 2.77}}}, "work_of_separation_J_m2": 3.7, "work_of_parting_one_layer_within_the_wire_J_m2": 3.58, "found_by": "learned potentials' searches over translations and the number of the wire's formula units, with the lowest forms relaxed in r²SCAN. The orientation and termination were chosen, and the interface was kept sharp."}, "in_the_perfect_crystal": [{"form": "in place of Al", "r²SCAN": {"site_without_the_guest": {"neighbours": "8 Ni at a mean 2.48 Å and 6 Al at a mean 2.86 Å", "Voronoi_volume_A3": 11.7}, "guest_to_neighbours_A": {"Ni": [2.56, 2.56, 2.56, 2.56, 2.56, 2.56, 2.56, 2.56], "Al": [2.78, 2.78, 2.78, 2.79, 2.79, 2.79]}, "guest_Voronoi_volume_A3": 12.3, "largest_move_of_the_host_A": 0.08, "guest_Bader_charge_e": -0.86}}], "at_the_interface": [{"form": "in place of Al, 3.1 Å from the plane", "such_places_per_nm2": 1.08, "r²SCAN": {"site_without_the_guest": {"neighbours": "8 Ni at a mean 2.51 Å and 6 Al at a mean 2.82 Å", "Voronoi_volume_A3": 11.9}, "guest_to_neighbours_A": {"Ni": [2.56, 2.56, 2.56, 2.56, 2.6, 2.6, 2.67, 2.68], "Al": [2.58, 2.58, 2.77, 2.79, 2.84, 2.84]}, "guest_Voronoi_volume_A3": 12.4, "largest_move_of_the_host_A": 0.13, "guest_Bader_charge_e": -1.09, "segregation_energy_eV": -0.27}}, {"form": "in place of Al, 3.1 Å from the plane", "such_places_per_nm2": 1.08, "r²SCAN": {"site_without_the_guest": {"neighbours": "8 Ni at a mean 2.50 Å and 6 Al at a mean 2.82 Å", "Voronoi_volume_A3": 11.9}, "guest_to_neighbours_A": {"Ni": [2.56, 2.56, 2.56, 2.56, 2.6, 2.61, 2.65, 2.68], "Al": [2.59, 2.59, 2.75, 2.8, 2.84, 2.84]}, "guest_Voronoi_volume_A3": 12.4, "largest_move_of_the_host_A": 0.18, "guest_Bader_charge_e": -1.08, "segregation_energy_eV": -0.26}}, {"form": "in place of Al, 1.1 Å from the plane", "such_places_per_nm2": 2.16, "r²SCAN": {"site_without_the_guest": {"neighbours": "6 Ni at a mean 2.50 Å, 3 Ru at a mean 2.74 Å and 4 Al at a mean 2.88 Å", "Voronoi_volume_A3": 12.6}, "guest_to_neighbours_A": {"Ru": [2.43, 2.65, 2.96], "Ni": [2.52, 2.53, 2.6, 2.6, 2.62, 2.62], "Al": [2.71, 2.73, 2.85, 3.04]}, "guest_Voronoi_volume_A3": 12.9, "largest_move_of_the_host_A": 0.16, "guest_Bader_charge_e": -0.48, "segregation_energy_eV": -0.25}}, {"form": "in place of Al, 1.1 Å from the plane", "such_places_per_nm2": 2.16, "r²SCAN": {"site_without_the_guest": {"neighbours": "6 Ni at a mean 2.49 Å, 3 Ru at a mean 2.75 Å and 4 Al at a mean 2.88 Å", "Voronoi_volume_A3": 12.5}, "guest_to_neighbours_A": {"Ru": [2.45, 2.6, 3.0], "Ni": [2.51, 2.53, 2.56, 2.59, 2.63, 2.63], "Al": [2.71, 2.79, 2.8, 3.02]}, "guest_Voronoi_volume_A3": 12.8, "largest_move_of_the_host_A": 0.17, "guest_Bader_charge_e": -0.46, "segregation_energy_eV": -0.23}}, {"form": "in place of Al, 1.1 Å from the plane", "such_places_per_nm2": 2.16, "r²SCAN": {"site_without_the_guest": {"neighbours": "3 Ru at a mean 2.75 Å, 6 Ni at a mean 2.50 Å and 4 Al at a mean 2.91 Å", "Voronoi_volume_A3": 12.6}, "guest_to_neighbours_A": {"Ru": [2.39, 2.73, 2.96], "Ni": [2.5, 2.55, 2.58, 2.58, 2.59, 2.63], "Al": [2.66, 2.77, 2.91, 3.15]}, "guest_Voronoi_volume_A3": 12.9, "largest_move_of_the_host_A": 0.15, "guest_Bader_charge_e": -0.45, "segregation_energy_eV": -0.19}}, {"form": "in place of Al, 1.1 Å from the plane (the roomiest site)", "such_places_per_nm2": 2.16, "r²SCAN": {"site_without_the_guest": {"neighbours": "6 Ni at a mean 2.49 Å, 3 Ru at a mean 2.74 Å and 4 Al at a mean 2.90 Å", "Voronoi_volume_A3": 12.6}, "guest_to_neighbours_A": {"Ru": [2.38, 2.73, 2.88], "Ni": [2.48, 2.54, 2.59, 2.59, 2.6, 2.63], "Al": [2.68, 2.75, 2.91, 3.17]}, "guest_Voronoi_volume_A3": 12.9, "largest_move_of_the_host_A": 0.13, "guest_Bader_charge_e": -0.44, "segregation_energy_eV": -0.18}}, {"form": "in place of Al, 3.1 Å from the plane", "such_places_per_nm2": 1.08, "r²SCAN": {"site_without_the_guest": {"neighbours": "8 Ni at a mean 2.49 Å and 6 Al at a mean 2.86 Å", "Voronoi_volume_A3": 11.8}, "guest_to_neighbours_A": {"Ni": [2.54, 2.55, 2.57, 2.57, 2.58, 2.61, 2.61, 2.63], "Al": [2.63, 2.63, 2.75, 2.86, 2.87, 2.89]}, "guest_Voronoi_volume_A3": 12.4, "largest_move_of_the_host_A": 0.24, "guest_Bader_charge_e": -1.0, "segregation_energy_eV": -0.17}}, {"form": "in place of Al, 3.2 Å from the plane (the tightest site)", "such_places_per_nm2": 1.08, "r²SCAN": {"site_without_the_guest": {"neighbours": "8 Ni at a mean 2.46 Å and 6 Al at a mean 2.92 Å", "Voronoi_volume_A3": 11.5}, "guest_to_neighbours_A": {"Ni": [2.43, 2.45, 2.55, 2.55, 2.55, 2.56, 2.57, 2.57], "Al": [2.71, 2.71, 2.77, 2.78, 3.06, 3.07]}, "guest_Voronoi_volume_A3": 12.1, "largest_move_of_the_host_A": 0.12, "guest_Bader_charge_e": -0.85, "segregation_energy_eV": 0.06}}], "lowest_form": {"segregation_energy_eV": {"r²SCAN": -0.27, "PBEsol": -0.29, "RPBE": -0.25}, "agreement": "The methods agree on the sign. In r²SCAN, PBEsol and RPBE the interface binds the guest. They span 0.04 eV, or 14% of the largest."}, "cohesion": {"method": "The cell is parted between its two materials by 13 Å of vacuum, with a dipole correction, and relaxed. The change in the work of separation is the guest's energy on the faces less that in its lowest form at the interface (Rice and Wang's measure), so a positive one strengthens it and a negative one embrittles it. This is ideal brittle parting, with no plasticity, and it matters only as far as the guest gathers there. r²SCAN relaxed 2 of the potential's forms on the faces. The two materials stay joined at the cell's second interface.", "lab_check": "This sort missed its lab check, of the sign of a guest's effect on adhesion. With the guest in the lowest form that counted on either face, r²SCAN (in some cases r²SCAN+rVV10) had the right sign in 12 of 13 cases where it lowers a measured adhesion, and in 6 of 11 where it raises one (3 of 11 before we found values on oxides' faces unsound, and stopped counting them). With the guest kept on the wire's face those were 9 of 13 and 9 of 11. Most of the measurements are loose, and a bare face can be far more reactive than a real one.", "doubts": ["Some of these results are doubtful; see the notes after them."], "with_the_guest_on_the_face_of_the_wire": {"form": "in place of Al, 2.0 Å beneath the outermost plane of the face of NiAl", "r²SCAN": {"site_without_the_guest": {"neighbours": "8 Ni at a mean 2.46 Å and 6 Al at a mean 2.88 Å", "Voronoi_volume_A3": 11.5}, "guest_to_neighbours_A": {"Ni": [2.45, 2.46, 2.56, 2.56, 2.56, 2.56, 2.57, 2.57], "Al": [2.76, 2.76, 2.81, 2.81, 2.86, 2.86]}, "guest_Voronoi_volume_A3": 12.1, "largest_move_of_the_host_A": 0.14, "guest_Bader_charge_e": -0.76, "change_in_work_function_eV": 0.01, "segregation_energy_eV": -0.09}, "change_in_work_of_separation_eV_per_guest": {"r²SCAN": 0.18, "PBEsol": 0.21, "RPBE": 0.18}, "at_this_coverage": {"r²SCAN": {"J_m2": 0.03, "percent_of_the_clean_work": 0.8}}, "agreement": "The methods agree on the sign. In r²SCAN, PBEsol and RPBE it raises the work of this parting, which may not be the easiest. They span 0.03 eV, or 14% of the largest."}, "with_the_guest_on_the_face_of_the_other_material": "No form there counted, so there's no value, though that parting may be the easier one.", "notes_on_the_results": {"doubts": ["The clean NiAl parts more easily within itself, so this isn't where the joint would break, and its own atoms may also gain by staying on the other face."]}}, "structure": {"about": "The lowest form at the interface, relaxed in r²SCAN, in Å, from the guest outwards. The interface is normal to z.", "cell": [[0.0, 8.099, 0.0], [-11.454, -4.05, 0.0], [-1.27, 0.0, 22.998]], "atoms": "Ru 0.00 0.00 0.00; Ni 1.48 -2.09 -0.05; Ni -1.50 2.08 -0.06; Ni 1.49 2.09 -0.05; Ni -1.49 -2.08 -0.06; Al -0.01 -1.73 1.91; Al -0.02 1.74 1.91; Ni 1.42 0.00 -2.17; Ni -1.45 0.00 -2.16; Ni 1.75 0.01 2.02; Ni -1.74 0.00 2.04; Al 2.76 0.00 -0.14; Al -2.78 0.00 -0.12; Al -0.01 1.98 -2.04; Al -0.01 -1.98 -2.04; Al 0.00 4.05 -0.13; Ru 0.16 0.01 4.05; Al 2.85 2.03 -2.11; Al 2.85 -2.03 -2.11; Al -2.88 2.03 -2.11; Al -2.88 -2.04 -2.11; Al -2.92 -2.15 2.00; Al -2.92 2.15 2.01; Al -0.02 0.00 -4.15; Al 2.91 -2.21 1.99; Al 2.91 2.22 2.00; Ni 4.21 0.00 1.79; Ni -4.30 0.00 1.73; Ni -1.23 -4.05 1.92; Ni 1.22 4.05 1.94; Ni 4.28 2.03 -0.07; Ni 4.29 -2.03 -0.07; Ni -4.31 2.04 -0.08; Ni -4.31 -2.04 -0.08; Ni 4.28 0.00 -2.11; Ni 1.42 4.05 -2.12; Ni -1.44 -4.05 -2.11; Ni -4.30 0.00 -2.11; Ni 1.40 2.03 -4.12; Ni 1.40 -2.03 -4.12; Ni -1.44 2.03 -4.12; Ni -1.44 -2.03 -4.12; Ru -2.07 -1.34 4.22; Ru -2.07 1.34 4.22; Al 2.87 4.05 -0.05; Al -2.88 -4.05 -0.04; Ru 0.19 -2.76 4.16; Ru 0.19 2.77 4.16; Al 2.84 0.00 -4.14; Al -2.88 0.00 -4.14; Ru 2.46 -1.27 4.22; Ru 2.46 1.28 4.22; Al 5.70 0.00 -0.09; Al -0.02 -4.05 -4.12; Ru -4.39 0.01 4.19; Ru -2.16 -4.04 4.18; Ni 4.28 4.05 -2.12; Ni -4.32 -4.05 -2.09; Ni -4.39 -4.05 1.95; Ni 4.28 2.02 -4.15; Ni 4.28 -2.02 -4.15; Ru 2.53 4.05 4.11; Ni -4.31 -2.02 -4.14; Ni -4.31 2.02 -4.14; Ni 1.40 0.00 -6.17; Ni -1.44 0.00 -6.17; Ni 4.47 4.05 1.96; Ru 4.83 0.01 4.16; Al -5.72 -2.07 1.99; Al 5.71 2.02 -2.12; Al 5.71 -2.03 -2.12; Al 2.85 4.05 -4.14; Al -2.88 -4.05 -4.13; Ru 0.93 -1.35 6.27; Ru -1.35 0.00 6.34; Ru 0.93 1.36 6.27; Al -0.02 2.03 -6.17; Al -0.02 -2.02 -6.17; Ru -4.38 -2.69 4.20; Ru 4.75 2.73 4.20; Ru -1.35 -2.71 6.28; Ru -1.35 2.71 6.28; Al 5.71 4.05 -0.13; Al 5.72 0.00 -4.14; Al 2.83 -2.03 -6.17; Al 2.83 2.03 -6.17; Ru 3.26 0.00 6.30; Al -2.87 2.03 -6.16; Al -2.87 -2.03 -6.16; Ru -3.64 -1.33 6.29; Ru -3.64 1.35 6.30; Ni 4.27 0.00 -6.15; Ni 1.41 4.05 -6.15; Ni -1.46 -4.05 -6.14; Ni -4.31 0.00 -6.15; Ru 0.96 4.05 6.31; Ru 3.22 -2.69 6.31; Ru 3.22 2.70 6.31; Ru -4.38 -5.40 4.20; Al 5.70 4.05 -4.14; Al -0.03 0.00 -8.22; Ru 4.74 5.38 4.20; Ru -3.66 -4.04 6.32; Ru 0.18 0.00 8.38; Ni 4.26 4.05 -6.19; Al -5.72 -6.03 1.99; Ni -4.30 -4.05 -6.17; Ni 1.40 2.02 -8.23; Ni 1.40 -2.01 -8.23; Ni -1.45 2.02 -8.23; Ni -1.45 -2.02 -8.23; Al 2.83 0.00 -8.14; Al -2.87 0.00 -8.13; Ru -5.93 0.01 6.28; Al 5.71 -2.02 -6.17; Al 5.71 2.03 -6.17; Ru -2.10 1.35 8.44; Ru -2.10 -1.35 8.44; Ru 0.19 -2.71 8.44; Ru 0.19 2.71 8.44; Ru 2.47 -1.34 8.44; Ru 2.47 1.34 8.44; Ru -5.93 -2.69 6.31; Al -0.03 -4.05 -8.13; Ni 4.26 -2.05 -8.20; Ni 4.26 2.05 -8.20; Ni -4.31 -2.04 -8.20; Ni -4.31 2.04 -8.20; Ru -4.42 0.00 8.45; Ru -2.13 -4.05 8.40; Al 2.81 4.05 -8.23; Al -2.86 -4.05 -8.22; Ru 2.49 4.05 8.40; Ru 4.77 0.00 8.44; Ru -4.39 -2.69 8.43; Al 5.70 0.00 -8.16; Ru 4.76 2.70 8.43; Ru -5.93 -5.40 6.31; Ni -1.70 0.00 -10.23; Ni 1.65 0.00 -10.24; Al -0.03 -1.80 -10.25; Al -0.03 1.80 -10.25; Ru 0.90 -1.32 10.51; Ru 0.90 1.32 10.51; Ru -1.35 0.00 10.65; Al 5.71 4.05 -8.18; Al 2.87 -2.16 -10.26; Al 2.87 2.16 -10.26; Al -2.93 2.18 -10.26; Al -2.93 -2.18 -10.26; Ni 4.24 0.00 -10.03; Ni -4.25 0.00 -10.06; Ru -4.39 -5.41 8.43; Ru -1.35 -2.78 10.53; Ru -1.35 2.78 10.53; Ru 3.24 0.00 10.53; Ni 1.18 4.05 -10.20; Ni -1.27 -4.05 -10.19; Ru 4.76 5.40 8.43; Ru -3.61 1.28 10.52; Ru -3.61 -1.28 10.52; Ru 3.20 -2.69 10.53; Ru 3.20 2.69 10.53; Ru 0.99 4.05 10.57; Ni 4.37 4.05 -10.21; Ni -4.44 -4.05 -10.21; Al 5.70 -2.04 -10.26; Al 5.70 2.04 -10.26; Ru -3.71 -4.05 10.60; Ru -5.99 0.00 10.55; Ru -5.92 -2.72 10.53; Ru -5.92 -5.38 10.53"}, "run_times": ["relaxations with the learned potential PET-MAD, which propose the guest's sites, 3 runs (128 to 172 atoms): 64 to 260 s each on 16 vCPUs (AMD EPYC, Intel Xeon).", "r²SCAN relaxation, 14 runs (128 to 172 atoms): 86 to 420 s each on 8 vCPUs (AMD EPYC).", "r²SCAN single point, with a search for lower electronic states, in the DFT code, 2 runs (128 to 172 atoms): 30 to 83 s each on one H200.", "r²SCAN single point, with a search for lower electronic states, in the DFT code, 10 runs (128 to 172 atoms): 396 to 3,116 s each on 16 vCPUs (AMD EPYC, Intel Xeon, Intel Xeon 6975P-C, Intel Xeon Platinum 8488C).", "PBEsol stresses of the perfect crystal, for its lattice, in the DFT code (2 atoms): 5 s on 16 vCPUs (AMD EPYC).", "PBEsol single point, with a search for lower electronic states, in the DFT code, 2 runs (128 to 172 atoms): 24 to 26 s each on one H200.", "PBEsol single point, with a search for lower electronic states, in the DFT code, 2 runs (128 to 172 atoms): 56 to 765 s each on 16 vCPUs (AMD EPYC).", "RPBE stresses of the perfect crystal, for its lattice, in the DFT code (2 atoms): 7 s on 16 vCPUs (AMD EPYC).", "RPBE single point, with a search for lower electronic states, in the DFT code, 3 runs (128 to 172 atoms): 24 to 37 s each on one H100.", "RPBE single point, with a search for lower electronic states, in the DFT code, 2 runs (128 to 172 atoms): 88 to 796 s each on 16 vCPUs (AMD EPYC).", "PBEsol single point, with a search for lower electronic states, in the DFT code, 2 runs (172 atoms): 27 to 48 s each on one H100.", "RPBE single point, with a search for lower electronic states, in the DFT code (172 atoms): 24 s on one H200.", "r²SCAN relaxation (172 atoms): 15 s on one H200.", "r²SCAN relaxation, 2 runs (172 atoms): 358 to 430 s each on 16 vCPUs (Intel Xeon 6975P-C).", "r²SCAN relaxation (172 atoms): 14 s on one H100.", "r²SCAN single point, with a search for lower electronic states, in the DFT code (172 atoms): 101 s on one H100."]}